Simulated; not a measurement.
{"formula": "Zr4CuGa", "space_group": "P4/mcc", "property": "Bader charges", "method": {"name": "r²SCAN, with Bader's analysis of the density", "program": "our DFT code", "known_error": "In our tests on over 100 crystals, our DFT code's and VASP's mean charges of an element differed by 0.01 e in the median, and by about 0.3 e at most, in perchlorates, where our DFT code's match a calculation with all the electrons."}, "notes": ["A Bader charge is not an oxidation state: in a salt it's usually smaller, and in an alloy it also counts how the atoms share the space.", "Our own script averages the atoms' charges, and gives any maximum of the density on a bond between two like atoms of a non-metal or metalloid to those atoms.", "Electrons between the atoms, as in an electride, count as an atom's unless the density has a maximum there."], "caution": "The crystal's structure or ground state is in some doubt; see the notes after the results.", "structure": {"cell": {"a": 6.701, "c": 5.295}, "sites": [["Zr", "8m", 0.1535, 0.3417, 0], ["Cu", "2a", 0, 0, 0.25], ["Ga", "2c", 0.5, 0.5, 0.25]], "relaxed_in": "r²SCAN", "starting_structure": "a calculated one from the Alexandria database"}, "values": {"mean_charges_e": {"Zr": 0.72, "Cu": -1.39, "Ga": -1.49}, "mean_basin_volumes_Å3": {"Zr": 19.4, "Cu": 19.6, "Ga": 21.6}}, "ground_state": {"method": "r²SCAN", "program": "our DFT code", "energy_above_hull_meV_per_atom": 30, "magnetic_order": "ferromagnetic", "kind_of_order_is_decided_in_this_method": false}, "notes_on_the_results": {"notes": ["The remaining notes are on the crystal's structure and ground state.", "Another structure of this formula, one from Alexandria in space group I422, lies 12 meV per atom below the crystal.", "The magnetic order is undecided, since the lowest states are too close to rank with confidence. DFT often gives a metal weak moments that the real one lacks, so this one's may not be real."]}, "run_times": {"this_property": ["Our DFT code, r²SCAN single point with Bader charges (12 atoms, 360 k-points, spin-polarised): 44 s on 16 vCPUs (Intel Xeon)."]}}